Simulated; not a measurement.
{"subject": "Diffusion of one Ta adatom on monolayer MoS₂ under 3% of biaxial tension", "series": ["Adatoms on monolayer MoS₂ under 3% of biaxial tension, in which the adatom changes", "Ta adatoms on monolayer MoS₂, under strain, in which the biaxial strain changes"], "substrate": "The cell has Mo₁₆S₃₂ and one adatom, in 13.07 × 13.07 Å at 60°, and is 18.6 Å high. The sheet is free-standing, with no atom held, and its unstrained r²SCAN+rVV10 lattice constant is 3.172 Å. The clean slab was relaxed in each semilocal method, also from one random shake, which found nothing lower by over 0.02 eV.", "method": {"r²SCAN+rVV10": "Plane-wave PAW in the DFT code, with a cutoff of 450 eV (the middle of a smooth one), 2 × 2 k-points centred on Γ, Gaussian smearing of 0.01 eV extrapolated to zero, and a dipole correction. Spin is collinear, with a free moment. Each site and saddle is converged to 0.03 eV/Å on DFT's own forces, and each saddle's DFT curvature along its path is negative or nearly zero, unless a doubt says otherwise. Forces had an SCF tolerance of 1e-6 eV an atom, which is looser than the default. Each energy had the default, and the program's search for lower electronic states.", "rev-vdW-DF2": "Converged in the same way at its own lattice constant (-0.1%), with a cutoff of 420 eV. Its points began at r²SCAN+rVV10's, and it had no search of its own for other sites or paths.", "PBEsol": "Converged in the same way at its own lattice constant (-1.0%), with a cutoff of 420 eV. Its points began at r²SCAN+rVV10's, and it had no search of its own for other sites or paths.", "HSE06+D3(BJ)": "Single points on r²SCAN+rVV10's structures, at 420 eV, with the search for lower electronic states. D3 has its published weights, under which its coefficients can jump along a path, so the barriers are HSE06's without it. Only each route's highest saddle was repeated.", "search": "The learned potential PET-MAD-S v1.6.0, corrected to this case's 13 r²SCAN+rVV10 points, proposed the structures. From 6 unlike places it found 3 sites and traced 4 paths between sites. Exchange with the surface's atoms isn't covered. Every energy here is DFT's, but which sites a saddle joins, and the stability of each point in other directions, rest on that corrected potential.", "left_out": "The energies have no zero-point or thermal part, and no spin–orbit coupling. The cell is neutral, and the surface has no defects but those named."}, "known_errors": ["Against 87 measured barriers on flat faces, mostly of metals, r²SCAN+rVV10's median error is 26% (0.08 eV), more often too high than too low, which misses our mark of 20%. Between cases that share an adatom or a substrate and differ by over 0.1 eV, it has the right order in 169 of 186 pairs, with a mean error of 47% of the mean difference. The measurements have errors too, and those of different laboratories sometimes differ severalfold. Only 9 of them aren't on metals (Ge(001), Si(001), TiO2(110), graphene), and there the median error is 31% (0.09 eV), or 26% in PBEsol.", "Against 26 measured adsorption energies of metal atoms, nearly all on metals, r²SCAN+rVV10's median error is 26% (0.53 eV; always guessing the measured median gives 15%), and it binds too strongly in 21. That misses our mark of 10%.", "A harder search from other starts, begun on another potential, was made for 10 random cases of this sort. It changed 1 of 8 barriers by over 0.03 eV (+0.03 eV), and 1 more had a value in only one of the searches. Rearranged structures are only met by chance, and it met one over 0.1 eV below the usual search's lowest in none of those cases. In one its lowest site was 0.4 eV (15%) higher.", "In 5 random cases on sheets, a wider cell changed barriers by a mean of 0.01 eV (2% of their mean size) and at most 0.02 eV, and adsorption energies by a mean of 0.03 eV (1% of their mean size) and at most 0.08 eV. In 1 case the larger cell gave no barrier."], "meanings": "An adsorption energy is from the clean slab and the free atom, and is negative where the atom binds. A barrier for hopping is the highest saddle on the lowest route that was found from the adatom's lowest site to a copy of it, less that site's energy. A structure counts as rearranged, and not as a site, if an atom of the slab has left its place, or if the adatom lies over 2 Å below where it would touch the slab from above (by covalent radii).", "doubts": ["Some of these results are doubtful; see the notes after them."], "energies_eV": {"adsorption energy": {"r²SCAN+rVV10": -4.15, "rev-vdW-DF2": -4.11, "PBEsol": -4.65, "HSE06+D3(BJ)": -4.462}, "adsorption energy in the rearranged structure": {"r²SCAN+rVV10": -5.361}}, "not_found": ["r²SCAN+rVV10 has no barrier for hopping in the easiest direction, as the paths that were tried lead down into a rearranged structure."], "agreement_between_methods": ["The adsorption energy spans 0.540 eV among these 4 methods, or 12% of their mean size.", "They agree on the sign of each energy that more than one of them gives."], "sites_and_saddles_in_r²SCAN+rVV10": {"lowest site": {"nearest_neighbours_A": "2 S at 2.33, 1 Mo at 2.40", "height_over_the_clean_slab's_outermost_atom_A": 0.08, "most_displaced_atom_of_the_slab": "S, by 0.80 Å", "adatom's_Bader_charge_e": 1.41, "adatom's_Hirshfeld_moment_muB": 0.23, "cell's_moment_muB": 1.0, "highest_filled_and_lowest_empty_level_at_the_sampled_k_points_from_the_vacuum_eV": {"r²SCAN+rVV10": [-4.99, -4.57], "HSE06+D3(BJ)": [-5.25, -4.34]}, "atoms_around_the_adatom_A": "Ta 0.00 0.00 0.00; S -0.91 -2.12 0.34; S 1.38 1.85 0.34; Mo -0.78 0.45 -2.22; S -2.15 1.24 -0.35; S 2.34 -1.35 0.07; Mo 2.58 0.60 -1.46; Mo 0.77 -2.53 -1.46; S -0.77 -1.67 -3.17; S 1.06 1.50 -3.17; Mo 0.93 3.36 -1.59; Mo -2.45 -2.49 -1.59; S 2.40 -1.39 -2.95"}, "rearranged structure": {"energy_over_the_lowest_site_eV": -1.211, "nearest_neighbours_A": "1 S at 2.17, 2 S at 2.52, 2 Mo at 2.68", "height_over_the_clean_slab's_outermost_atom_A": 0.39, "most_displaced_atom_of_the_slab": "S, by 2.10 Å, with its neighbours 1 Ta at 2.17 Å", "adatom's_Bader_charge_e": 1.46, "adatom's_Hirshfeld_moment_muB": 0.15, "cell's_moment_muB": 1.0, "highest_filled_and_lowest_empty_level_at_the_sampled_k_points_from_the_vacuum_eV": {"r²SCAN+rVV10": [-5.81, -5.22]}, "atoms_around_the_adatom_A": "Ta 0.00 0.00 0.00; S 1.23 -0.71 1.64; S -2.45 -0.43 -0.38; S -0.85 2.34 -0.38; Mo -0.93 -1.43 -2.07; Mo 0.78 1.52 -2.07; Mo 2.35 -1.36 -1.94; S -0.86 -3.26 -0.47; S 2.40 2.38 -0.47; Mo -2.51 1.45 -1.96; S 0.76 -0.44 -3.50; S 2.36 -3.24 -0.42; S 3.99 -0.42 -0.42"}}, "clean_surface": {"band_edges_on_a_Γ_centred_3x3_mesh_from_the_vacuum_eV": {"r²SCAN+rVV10": [-5.96, -4.88], "HSE06+D3(BJ)": [-6.21, -4.76]}, "the_same_at_the_k_points_of_the_adatom's_runs,_which_can_miss_the_edges": {"r²SCAN+rVV10": [-5.96, -4.68], "HSE06+D3(BJ)": [-6.21, -4.53]}}, "free_atom": {"moment_muB": {"r²SCAN+rVV10": 3.0, "rev-vdW-DF2": 3.0, "PBEsol": 3.0, "HSE06+D3(BJ)": 3.0}}, "notes_on_the_results": {"doubts": ["The search met a structure in which the atom has gone beneath the surface, or displaced or reacted with its atoms, and which is 1.21 eV lower in r²SCAN+rVV10. So any barriers are those of a metastable adatom, and the barrier to that structure, which wasn't calculated, may be lower."]}, "run_times": ["r²SCAN+rVV10 scan of a sheet's lattice constant in the DFT code (3 atoms): 13 s on 8 vCPUs (AMD EPYC).", "r²SCAN+rVV10 relaxation of a clean slab (48 atoms): 144 s on 16 vCPUs (AMD EPYC).", "search for sites and paths on the learned potential PET-MAD-S v1.6.0 (49 atoms): 98 s on 8 vCPUs (Intel Xeon).", "r²SCAN+rVV10 single points that steer the search in the DFT code, 4 runs (49 atoms): 85 to 389 s each on 16 vCPUs (AMD EPYC, Intel Xeon).", "search for sites and paths on the learned potential PET-MAD-S v1.6.0, corrected to the DFT points so far, 3 runs (49 atoms): 120 to 2,231 s each on 8 vCPUs (AMD EPYC, Intel Xeon).", "r²SCAN+rVV10 points that settle a minimum, and its search for lower states, in the DFT code, 2 runs (49 atoms): 193 to 290 s each on 16 vCPUs (AMD EPYC).", "r²SCAN+rVV10 single point of a clean slab, with the search for lower states, in the DFT code (48 atoms): 347 s on 16 vCPUs (Intel Xeon).", "r²SCAN+rVV10 states of a free atom in the DFT code (1 atoms): 49 s on 8 vCPUs (AMD EPYC).", "r²SCAN+rVV10 single point of a clean slab, for its band edges, in the DFT code (48 atoms): 10 s on 32 vCPUs (AMD EPYC).", "rev-vdW-DF2 scan of a sheet's lattice constant in the DFT code (3 atoms): 16 s on 8 vCPUs (AMD EPYC).", "rev-vdW-DF2 relaxation of a clean slab, 2 runs (48 atoms): 19 to 127 s each on 16 vCPUs (AMD EPYC 9755, Intel Xeon 6975P-C).", "rev-vdW-DF2 single point of a clean slab, with the search for lower states, in the DFT code (48 atoms): 40 s on 16 vCPUs (AMD EPYC).", "rev-vdW-DF2 states of a free atom in the DFT code (1 atoms): 31 s on 8 vCPUs (AMD EPYC).", "rev-vdW-DF2 points that settle a minimum, and its search for lower states, in the DFT code (49 atoms): 298 s on 16 vCPUs (AMD EPYC).", "PBEsol scan of a sheet's lattice constant in the DFT code (3 atoms): 12 s on 8 vCPUs (AMD EPYC).", "PBEsol relaxation of a clean slab, 2 runs (48 atoms): 16 to 60 s each on 16 vCPUs (AMD EPYC 9755, Intel Xeon).", "PBEsol single point of a clean slab, with the search for lower states, in the DFT code (48 atoms): 49 s on 16 vCPUs (AMD EPYC 9755).", "PBEsol states of a free atom in the DFT code (1 atoms): 16 s on 8 vCPUs (AMD EPYC).", "PBEsol points that settle a minimum, and its search for lower states, in the DFT code (49 atoms): 204 s on 16 vCPUs (Intel Xeon).", "HSE06+D3(BJ) single point of a clean slab, with the search for lower states, in the DFT code (48 atoms): 27 s on one H100.", "HSE06+D3(BJ) states of a free atom in the DFT code (1 atoms): 51 s on 8 vCPUs (AMD EPYC).", "HSE06+D3(BJ) single point of a clean slab, for its band edges, in the DFT code (48 atoms): 8 s on one H100.", "HSE06+D3(BJ) single points, with the search for lower states, in the DFT code (49 atoms): 35 s on one H100."]}